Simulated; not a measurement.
{"formula": "KBe2P3O10", "space_group": "C2/c", "property": "relaxed structure and formation energy", "method": {"name": "r²SCAN", "program": "dft", "known_error": "On oxides and halides in our tests, it missed measured formation enthalpies by 0.07 eV per atom and volumes by 1% on average. Its competing phases and elements may have used any of our builds. Put on one zero, their energies agreed within 0.13 meV per atom in nine of ten, but about one magnetic run in fifty ended in another state."}, "notes": ["A learned potential took the relaxation's first steps, and DFT finished it. No distortion of lower symmetry was looked for, except any that an order of spins or orbitals brings, so the crystal may be unstable against one.", "The hull is built from a list of measured and predicted phases of these elements, in the same method. Most of those were relaxed by a learned potential and then loosely by DFT, which in a few left the potential's cell as it was.", "A label such as P1 counts that element's sites, in the structure's order.", "The formation energy is relative to bcc K, hcp Be, black P (measured enthalpies usually start from red P or else from white P, which lies higher) and O₂ molecules.", "Our list of phases has no other structure of this formula, so none was compared.", "The gap in r²SCAN is typically 20 to 30% too narrow, by our tests."], "structure": {"cell": {"a": 12.261, "b": 8.524, "c": 8.95, "beta": 119.3}, "sites": [["K", "4e", 0, 0.1938, 0.25], ["Be", "8f", 0.2384, 0.0384, 0.057], ["P", "4e", 0, 0.6043, 0.25], ["P", "8f", 0.176, 0.1886, 0.7407], ["O", "8f", 0.0426, 0.2828, 0.6473], ["O", "8f", 0.1102, 0.4898, 0.8755], ["O", "8f", 0.1637, 0.0659, 0.8536], ["O", "8f", 0.1824, 0.1199, 0.5902], ["O", "8f", 0.2257, 0.1881, 0.1611]], "relaxed_in": "r²SCAN", "before_relaxation": {"source": "a guess, made by putting other elements into another crystal's structure, and relaxing or resizing it with learned potentials", "space_group": "C2/c", "cell": {"a": 12.157, "b": 8.601, "c": 8.895, "beta": 118.24}, "sites": [["K", "4e", 0, 0.197, 0.25], ["Be", "8f", 0.2391, 0.0397, 0.0574], ["P", "4e", 0, 0.6073, 0.25], ["P", "8f", 0.178, 0.1881, 0.7417], ["O", "8f", 0.0445, 0.2805, 0.648], ["O", "8f", 0.1092, 0.4861, 0.8751], ["O", "8f", 0.1648, 0.0662, 0.8548], ["O", "8f", 0.1857, 0.1195, 0.5911], ["O", "8f", 0.2246, 0.1892, 0.1609]]}}, "values": {"formation_energy_eV_per_atom": -2.617, "energy_above_hull_meV_per_atom": 0, "cohesive_energy_eV_per_atom": 5.56, "band_gap_eV": 6.46, "gap_is_direct": false, "least_direct_gap_eV": 6.49, "density_g_per_cm3": 2.52, "volume_Å3_per_atom": 12.75, "magnetic_order": "none", "dimensions_of_bonding": 3, "is_polar": false, "nearest_neighbours_Å": {"P–O": 1.5, "Be–O": 1.61, "K–O": 2.82}, "neighbours": {"K": "10 O at 2.82 to 3.42 Å [2 more O at 3.78 Å]", "Be": "4 O (2 at 1.61, 1 at 1.63 and 1 at 1.66 Å) [BeO₄ tetrahedron, angles 106 to 113°]", "P1 and P2": "4 O at 1.50 to 1.64 Å", "O1": "2 P at 1.59 and 1.64 Å (122° apart) and 1 K at 3.42 Å", "O2, O3 and O4": "1 P at 1.50 to 1.51 Å, 1 Be at 1.61 to 1.66 Å and 1 K at 2.82 to 2.98 Å", "O5": "1 P at 1.51 Å, 1 Be at 1.63 Å and 1 K at 3.23 Å"}, "shortest_distances_of_other_pairs_Å": {"K–Be": 3.49, "K–P": 3.5, "Be–Be": 3.8}, "lowest_mixture_of_other_formulas": [{"formula": "BeP2O6", "space_group": "P2_1/c", "share_of_atoms": 0.562, "formation_energy_eV_per_atom": -2.503, "structure_is_from": "the Materials Project"}, {"formula": "KBePO4", "space_group": "Pna2_1", "share_of_atoms": 0.438, "formation_energy_eV_per_atom": -2.702, "structure_is_from": "the Materials Project"}], "energy_above_that_mixture_meV_per_atom": -27}, "notes_on_the_results": {"notes": ["Through its 4 O, Be shares corners with 4 P. Through its 4 O, P1 shares corners with 2 Be and 2 P (P–O–P 122°). Through its 4 O, P2 shares corners with 3 Be and 1 P (P–O–P 122°). That count leaves out K.", "The relaxed crystal is itself among the listed phases, one built by analogy with a form of RbBe₂P₃O₁₀.", "No moments survive from a start with parallel spins.", "The band gap is indirect, from a point near k = (0.33, 0, 0.33) to Γ. The least direct gap lies at Γ. Here k is in the reciprocal axes of the conventional cell."]}, "run_times": {"relaxation_and_ground_state": ["The learned potential PET-MAD, first guess at the structure, which DFT may not use (32 atoms): 22 s on 4 vCPUs (Intel Xeon).", "r²SCAN single point, 2 runs (32 atoms): 13 s (100 k-points) and 14 s (3×3×3 k-mesh, spin-polarised) on 16 vCPUs (Intel Xeon).", "r²SCAN relaxation (32 atoms, 3×3×3 k-mesh, 7 steps): 12 s on 16 vCPUs (Intel Xeon).", "r²SCAN single point with band energies, 2 runs (32 atoms, 3×3×3 k-mesh): 9 s (bands at 16 k-points) and 17 s (bands at 62 k-points) on 16 vCPUs (Intel Xeon).", "Together these used 19 vCPU-minutes."]}}